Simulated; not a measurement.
{"formula": "Ca2AuGa7", "space_group": "P4mm", "property": "surface energy and work function", "of": {"face": "(0 0 1)", "terminations": ["half a plane of Ca, with Ga at 1.27 Å, 2 Ga at 2.80 Å, Ga at 4.36 Å, Ca at 5.65 Å and Au at 6.87 Å beneath it as cut", "half a plane of Ca, with Ga at 1.20 Å beneath it as cut"]}, "method": {"name": "r²SCAN on a slab", "program": "dft", "known_error": "In our r²SCAN tests, work functions were 0.2 eV too low on average and up to 0.7 (37 faces of 16 crystals), and five elements' mean surface energies within 21% of measurement; compounds' are untested."}, "notes": ["The surface stress is rough: in our test on one face of a metal, it went from 0.8 to 1.9 N/m with the mesh and the thickness.", "The cut leaves half of one plane on each side, and a face that ends in a whole plane can have very different values.", "The cut breaks 45.4 Ca–Ga (3.20 to 3.50 Å) and 5.7 Ga–Ga (2.47 Å) bonds per nm², for the two new faces together.", "The slab's two sides differ, so its energy and stress are their means, and any pair of numbers is in the order of the terminations.", "The slab is bare and stoichiometric. A learned potential (PET-OMat) chose its cut and starting positions, from which r²SCAN relaxed it, with its middle held. A reconstruction may have been missed, and no other thickness was tried.", "The values leave out spin–orbit coupling."], "caution": "The crystal's structure or ground state is in some doubt; see the notes after the results.", "structure": {"cell": {"a": 4.2, "c": 11.185}, "sites": [["Ca", "1a", 0, 0, 0], ["Ca", "1b", 0.5, 0.5, 0.505], ["Au", "1a", 0, 0, 0.6141], ["Ga", "1a", 0, 0, 0.3898], ["Ga", "1b", 0.5, 0.5, 0.1136], ["Ga", "1b", 0.5, 0.5, 0.8929], ["Ga", "2c", 0.5, 0, 0.2507], ["Ga", "2c", 0.5, 0, 0.7555]], "relaxed_in": "r²SCAN", "starting_structure": "a calculated one from the Materials Project", "slab": {"atoms": 20, "thickness_A": 11.2, "surface_cell": {"a": 4.2, "b": 8.4, "gamma": 90.0}}}, "values": {"mean_surface_energy_J_per_m2": 1.05, "work_function_eV": [3.35, 3.12], "mean_tensile_surface_stress_averaged_over_directions_N_per_m": 0.5, "outer_atoms_move_out_from_slab_middle_A": [{"Ca": -0.48}, {"Ca": -0.48}]}, "ground_state": {"method": "r²SCAN", "program": "dft", "energy_above_hull_meV_per_atom": 0, "magnetic_order": "none"}, "notes_on_the_results": {"notes": ["Another cut of this face gives 1.05 J/m², as the mean of its two sides.", "The remaining notes are on the crystal's structure and ground state.", "Learned potentials relaxed some other structures of this formula and put them higher, and DFT didn't calculate them, so one may still be lower."]}, "run_times": {"this_property": ["The learned potential PET-OMat, first guess at the structure, which DFT may not use (10 atoms): 7 s on 4 vCPUs (Intel Xeon).", "The learned potential PET-OMat, screening and relaxations of candidate slabs, 3 runs (at most 112 atoms): from 33 s (1 face) to 7.1 min (12 faces) on 16 vCPUs (AMD EPYC), summing to 8.3 min.", "r²SCAN relaxation in a fixed cell, 4 runs (cell with vacuum): from 21 s (20 atoms, 49 k-points, 5 steps) to 2.4 min (30 atoms, 36 k-points, 5 steps) on 16 vCPUs (Intel Xeon), summing to 5.5 min.", "r²SCAN single point, 6 runs: from 35 s (10 atoms, 1,250 k-points) to 2.2 min (20 atoms, 100 k-points, cell with vacuum) on 16 vCPUs, summing to 7.5 min.", "r²SCAN single point, 2 runs: 2.1 min (10 atoms, 1,040 k-points) and 7.0 min (30 atoms, 65 k-points, cell with vacuum) on 4 vCPUs (Intel Xeon).", "Together these used 6.3 vCPU-hours.", "These runs were for 4 cuts of its faces together."]}}